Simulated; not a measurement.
{"formula": "NaCaFeAmO6", "space_group": "F-43m", "property": "effective masses", "method": {"name": "r²SCAN+U without spin–orbit coupling or phonons, as the bare bands' conductivity masses, averaged over each edge's carriers at 300 K", "program": "The DFT code and BoltzTraP2 26.3.1"}, "notes": ["The distance to the next band is the least at one k-point, among the states within 0.1 eV of the edge.", "The masses are averaged over magnetic domains.", "A density-of-states mass is that of one band with both spins which would hold as many carriers.", "The moments are held in their order, which a real crystal may have lost at 300 K. Another order, even of nearly the same energy, can halve or double a heavy mass.", "These masses can depend strongly on the U, and with the same U two codes differed by a quarter in one of our tests. Real carriers in such a crystal may hop as small polarons, which are left out.", "In reality an actinide's 5f bands are much changed by spin–orbit coupling and by correlation, which are left out, so the figures for any edge that is made of them are only a rough guide.", "Coordinates of k are in the reciprocal axes of the conventional cell.", "The remaining notes are on the crystal's structure and ground state.", "Nearly all the compounds of Am from which the hull is built are copies of like elements' compounds, so a missing competing phase is likelier than usual.", "A partly filled 5f shell has several states in r²SCAN, and a calculation can end in one that is up to 0.1 eV per atom above the lowest, with another gap and another ranking of the magnetic orders. In our tests against measurement, r²SCAN bound trivalent americium too weakly, by about 0.8 eV for each Am atom, and tetravalent by 0.4. So it can make americium divalent where it really isn't.", "The ground state's moments on americium are the spins alone, without the orbital moments that spin–orbit coupling brings. In trivalent americium, the usual kind, the orbital moment cancels the spin, so americium may really have no moment.", "r²SCAN puts the filled 5f levels of americium too high and the empty ones too low, so the real gap may be much wider than r²SCAN's, as it was by 1.5 to 2 eV in our tests of three dioxides.", "The ground state's two gaps alone don't show whether spin–orbit coupling has inverted the bands.", "With spin–orbit coupling a gap in r²SCAN+U is usually too narrow, unless the bands are inverted, so it needn't be nearer the real one than the gap without.", "r²SCAN+U can choose the wrong magnetic order, or give one to a crystal that really has none."], "caution": "Some of these results are doubtful; see the notes after them.", "values": {"electron_mass_mₑ": 4.0, "electron_density_of_states_mass_mₑ": 4.0, "effective_density_of_conduction_states_at_300_K_per_cm3": 2e+20, "conduction_bottom_at": "X", "distance_to_the_next_conduction_band_of_its_spin_eV": 0.75, "distance_to_the_conduction_bottom_of_the_other_spin_eV": 1.56, "hole_mass_mₑ": 4.0, "hole_density_of_states_mass_mₑ": 8.4, "effective_density_of_valence_states_at_300_K_per_cm3": 6.1e+20, "valence_top_at": "near k = (0.41, 0.41, 0)", "distance_to_the_next_valence_band_of_its_spin_eV": 0.02, "distance_to_the_valence_top_of_the_other_spin_eV": 0.62}, "structure": {"cell": {"a": 8}, "sites": [["Na", "4a", 0, 0, 0], ["Ca", "4b", 0.5, 0.5, 0.5], ["Fe", "4c", 0.25, 0.25, 0.25], ["Am", "4d", 0.75, 0.75, 0.75], ["O", "24g", 0.0061, 0.25, 0.25]], "relaxed_in": "r²SCAN+U (U = 2.5 eV on Fe)", "starting_structure": "a guess, made by putting other elements into another crystal's structure, with its cell estimated from like compounds, by learned potentials and a fit to DFT's volumes"}, "ground_state": {"method": "r²SCAN+U", "program": "dft", "energy_above_hull_meV_per_atom": 136, "magnetic_order": "ferromagnetic"}, "notes_on_the_results": {"notes": ["Spin–orbit coupling, which is left out, takes much of r²SCAN+U's gap, so the real masses may be far from these, and even several times lighter.", "HSE06 puts the conduction bottom at L, so the electrons' masses may differ from these.", "HSE06 puts the valence top at X, so the holes' masses may differ from these.", "The gap of these bands, 0.35 eV, is well under HSE06's, 1.63, so their edges may be other states than the real ones, or have other shapes.", "The real crystal may be a metal, without these band edges.", "The remaining notes are on the crystal's structure and ground state.", "A distortion to a lower symmetry strains the crystal by up to 0.7% and shifts atoms by up to 0.04 Å, which is averaged out in the structure that is given."], "on_the_method": {"known_error": "We have no test on magnets or on bands as narrow as its electrons' and holes', whose masses depend strongly on the functional and the U, and whose real carriers often hop as small polarons."}}, "run_times": {"this_property": ["r²SCAN+U single point with band energies, 5 runs (10 atoms, 7×7×7 k-mesh, spin-polarised): from 21 s (bands at 50 k-points) to 44 s (bands at 320 k-points) on 16 vCPUs (AMD EPYC), summing to 2.7 min.", "r²SCAN+U single point with band energies (10 atoms, 7×7×7 k-mesh, bands at 1 k-point, spin-polarised): 50 s on 4 vCPUs (AMD EPYC).", "BoltzTraP2, band interpolation and Boltzmann transport (10 atoms, 4 bands, 383 irreducible k-points): 7 s on 4 vCPUs (AMD EPYC).", "Together these used 47 vCPU-minutes."]}}